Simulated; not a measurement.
{"formula": "Rb2PbCeS4", "space_group": "P2/m", "property": "refractive index and optical absorption", "method": {"name": "r²SCAN+rVV10 by independent particles, moved to HSE06's gap, without excitons, local fields, phonons or spin–orbit coupling", "program": "dft", "known_error": "In our tests on 54 crystals with direct gaps over 1.2 eV, it missed the refractive index measured below the gap by 3% on average, while Abbe numbers were about a quarter too high, and absorption near the edge was often only half the measured."}, "notes": ["The onsets share the error of HSE06's gap. In our three tests on gaps that end in an empty f level, HSE06 without spin–orbit coupling lay 0 to 1.1 eV above the measured optical gap.", "Coordinates of k are in the reciprocal axes of the conventional cell.", "The remaining notes are on the crystal's structure and ground state.", "r²SCAN leaves the 4f electron of trivalent Ce at the Fermi level, which can make an insulator a metal. A partly filled 4f shell has several states in r²SCAN, and a calculation can end in one that is up to 0.1 eV per atom above the lowest.", "Without spin–orbit coupling, the gap in r²SCAN+rVV10 of a compound of Pb, Bi or Po can be far wider than the real one, as it is in PbTe and Bi₂Te₃.", "With spin–orbit coupling a gap in r²SCAN+rVV10 is usually too narrow, so it needn't be nearer the real one than the gap without."], "caution": "Some of these results are doubtful; see the notes after them.", "structure": {"cell": {"a": 7.334, "b": 4.205, "c": 7.897, "beta": 107.48}, "sites": [["Rb", "1a", 0, 0, 0], ["Rb", "1e", 0.5, 0.5, 0], ["Pb", "1f", 0, 0.5, 0.5], ["Ce", "1g", 0.5, 0, 0.5], ["S", "2m", 0.2592, 0, 0.6999], ["S", "2n", 0.2855, 0.5, 0.3042]], "relaxed_in": "r²SCAN+rVV10", "starting_structure": "a calculated one from the Alexandria database"}, "values": {"refractive_index_at_long_wavelengths": 2.43, "electronic_permittivity": 5.88, "refractive_index_at_589_nm": 2.77, "refractive_index_at_589_nm_by_polarisation": {"nearly perpendicular to the ab plane": 2.38, "along b": 2.82, "at 6° from a": 3.11}, "birefringence_at_long_wavelengths": 0.349, "birefringence_at_589_nm": 0.727, "abbe_number": null, "onset_of_direct_absorption_at_1_per_μm_eV": 1.78, "onset_above_band_gap_eV": 0.37, "onset_of_direct_absorption_at_10_per_μm_eV": 2.65, "direct_absorption_at_589_nm_per_μm": 8.8, "efficiency_of_an_ideal_solar_cell_0.5_μm_thick_by_direct_absorption_percent": 22.4}, "ground_state": {"method": "r²SCAN+rVV10", "program": "dft", "energy_above_hull_meV_per_atom": 1, "magnetic_order": "none"}, "notes_on_the_results": {"notes": ["Every transition is moved up by 0.76 eV, which makes the least direct gap 1.45 eV, as in HSE06. The band gap in HSE06 is 1.41 eV, and without phonons nothing is absorbed between the two.", "The transition across r²SCAN+rVV10's least direct gap, at the zone-boundary point k = (0.5, 0, 0), is forbidden or nearly so: its Kane energy 2|p|²/m is under 0.01 eV. The first transition at that point whose mean Kane energy is 1 eV or more lies 2.64 eV higher.", "Direct absorption that is under 1 per μm, but can still matter in a thick piece, begins at the least direct gap of 1.45 eV.", "Some polarisation reaches 1 per μm at 1.67 eV, and at 2.43 eV all of them do, a spread of 0.76 eV. The first polarisation lies along a and the last nearly perpendicular to the ab plane, 81° apart.", "Up to 8 eV, the mean ε₂, smoothed by 0.1 eV, has peaks of 3.0 at 2.9 eV, 8.0 at 5.0 eV and 8.5 at 6.0 eV.", "Light of 589 nm lies above the direct gap, so the index there is the real part of a complex one, which we haven't tested and which can change fast with the wavelength. The mean index doesn't rise from 656 nm to 486, where it is 2.77 and 2.61, so it has no Abbe number.", "Sunlight (AM1.5G) offers 32.4 mA/cm² above the band gap of 1.41 eV, of which a film 500 nm thick on a mirror, with no reflection at its front, absorbs 22.0. With only the radiative loss of a perfect absorber with that gap, a film's efficiency would be 22.4%. That is as uncertain as the absorption near the edge.", "The shift exceeds the gap that it corrects, so the strength of the absorption near the edge is uncertain. If p, d or f levels of Pb form a band edge, spin–orbit coupling mixes them, which can brighten a weak or forbidden transition, though not one that parity forbids, and can shrink the spread between polarisations. r²SCAN+rVV10 misplaces the f levels of Ce, so the transitions from or to them are unreliable.", "Spin–orbit coupling, which is left out, narrows the least direct gap by 0.11 eV, and may move the onsets by as much.", "The remaining notes are on the crystal's structure and ground state.", "Its Ce comes out tetravalent, with no moment, which is doubtful in a compound without N, O, F or Cl: in our tests Ce was trivalent in all 30 such compounds that had a gap and a measured structure, though most of their formulas ask for that. So the real crystal, if it exists, may have moments on Ce, and then a narrower gap or none, whatever the method's usual error."]}, "run_times": {"this_property": ["HSE06 single point with band energies (8 atoms, 72 k-points, bands at 5 k-points): 2.3 min on 16 vCPUs (AMD EPYC).", "r²SCAN+rVV10 single point with independent-particle optics (8 atoms, 140 k-points, 70-point k-mesh for the optics, 88 bands, k·p interpolation between the k-points): 36 s on 4 vCPUs (AMD EPYC).", "r²SCAN+rVV10 single point with independent-particle optics (8 atoms, 140 k-points, 1 k-point for the optics, 26 empty bands): 48 s on 4 vCPUs (Intel Xeon).", "Together these used 42 vCPU-minutes."]}}